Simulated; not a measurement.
{"subject": "Segregation of P in place of Si to the (011) twin boundary of NiSi (MnP type)", "series": ["Guests in place of Si at the (011) twin boundary of NiSi (MnP type), in which the guest changes", "P in place of Si at the grain boundaries of NiSi (MnP type), in which the boundary changes"], "method": "Plane-wave PAW r²SCAN, at a cutoff of 480 eV, with no spin–orbit coupling, zero-point energy or entropy. The periodic cell has 160 sites and one guest for every 0.66 nm² of the boundary, 8.3 Å from its images. Its size is fixed, and its second boundary, whose atoms are held, is 14.4 Å away. The learned potential PET-MAD proposed forms at the boundary from 32 starts. r²SCAN relaxed 3 of those forms, mostly the likeliest to be lowest. The perfect crystal, in a cell of 96 sites, was searched likewise. Throughout, the perfect crystal included, the guest replaces one Si atom. It may prefer another sort of site, which isn't compared here. A guest beside a vacancy wasn't tried, and a large one may lie lower there. Relaxations ran to 0.015 eV/Å, looser than the program's default, on 6 k-points with a Gaussian smearing of 0.25 eV. Each energy is a single point on 31 k-points, at a smearing of 0.15 eV, with a search for lower electronic states, extrapolated to no smearing. In those the program solves a few k-points and interpolates to the rest, which isn't its default, and the search's trials take a coarser mesh. The other cells' meshes are about as dense. The other methods are such single points on r²SCAN's lowest structures, scaled to their own volume of NiSi: PBEsol (360 eV, lengths × 0.9978) and RPBE (360 eV, lengths × 1.0162). Neighbours are an element's atoms up to 1.25 times as far as its nearest. A segregation energy is a form's energy less that of the guest's lowest form in the perfect crystal, so a negative one means that the boundary binds it. Whether the guest would dissolve or precipitate isn't tested.", "known_errors": "In our tests on 6 cases in conducting compounds, twice the area moved the lowest segregation energy by 0.03 eV on average (3% of the mean size, and at most 0.05 eV), and the change in the work of separation by 0.02 eV on average (2% of the mean size, and at most 0.03 eV). Harder searches on other potentials found a form over 0.05 eV lower, in the bulk or at the boundary, in 1 of 20 random cases, and on the faces in 1 of 20. The wider cells were of NiAl, RuAl and TiN, the searches were in those, ZrN and TaN, and neither had a silicide or an antisite.", "lab_check": "Too few measurements could be compared to pass or fail our segregation energies in conducting compounds. Against the only one, a loosely measured free energy in NiAl, r²SCAN bound the guest too strongly, by 438% of the measured size.", "clean_boundary": {"method": "r²SCAN", "crystal": "MnP type", "disorientation_deg": 62.13, "energy_J_m2": 0.279, "excess_volume_A": 0.04, "work_of_separation_J_m2": 3.16, "roomiest_hole_radius_A": 1.95, "roomiest_hole_radius_in_the_bulk_A": 1.93, "repeat_in_coincidence_cells": 1, "found_by": "A search of 854 trials on interatomic potentials, ranked by the learned PET-MAD, varied the grains' slide, the boundary's number of atoms and its repeat, at the crystal's composition. r²SCAN relaxed the lowest candidates, and this is the lowest of those that ended soundly, or the simplest that ties with it."}, "in_the_perfect_crystal": [{"form": "in place of Si", "r²SCAN": {"site_without_the_guest": {"neighbours": "6 Ni at a mean 2.34 Å and 4 Si at a mean 2.91 Å", "Voronoi_volume_A3": 12.3}, "guest_to_neighbours_A": {"Ni": [2.2, 2.27, 2.27, 2.31, 2.36, 2.37], "Si": [2.67, 2.67, 3.19, 3.23, 3.31, 3.31]}, "guest_Voronoi_volume_A3": 12.0, "largest_move_of_the_host_A": 0.07, "guest_Bader_charge_e": -0.34}}], "at_the_boundary": [{"form": "in place of Si, 2.0 Å from the plane", "such_places_per_nm2": 12.05, "r²SCAN": {"site_without_the_guest": {"neighbours": "6 Ni at a mean 2.33 Å and 3 Si at a mean 2.82 Å", "Voronoi_volume_A3": 12.2}, "guest_to_neighbours_A": {"Ni": [2.18, 2.2, 2.26, 2.31, 2.33, 2.58], "Si": [2.64, 2.67, 3.21, 3.28, 3.29]}, "guest_Voronoi_volume_A3": 12.0, "largest_move_of_the_host_A": 0.08, "guest_Bader_charge_e": -0.34, "segregation_energy_eV": -0.11}}, {"form": "in place of Si, 0.9 Å from the plane", "such_places_per_nm2": 12.05, "r²SCAN": {"site_without_the_guest": {"neighbours": "6 Ni at a mean 2.34 Å and 3 Si at a mean 2.78 Å", "Voronoi_volume_A3": 12.4}, "guest_to_neighbours_A": {"Ni": [2.27, 2.27, 2.28, 2.3, 2.32, 2.36], "Si": [2.61, 2.66, 3.24]}, "guest_Voronoi_volume_A3": 12.0, "largest_move_of_the_host_A": 0.09, "guest_Bader_charge_e": -0.37, "segregation_energy_eV": -0.04}}], "lowest_form": {"segregation_energy_eV": {"r²SCAN": -0.11, "PBEsol": -0.1, "RPBE": -0.09}, "agreement": "The methods agree on the sign. In r²SCAN, PBEsol and RPBE the boundary binds the guest. They span 0.02 eV, or 18% of the largest."}, "cohesion": {"method": "The cell is parted at the weakest cut that was found for the clean boundary (others may be as weak) by 13 Å of vacuum, with a dipole correction, and relaxed. The change in the work of separation is the guest's energy on the faces less that in its lowest form at the boundary (Rice and Wang's measure), so a positive one strengthens it and a negative one embrittles it. This is ideal brittle parting, with no plasticity, and it matters only as far as the guest gathers there. r²SCAN relaxed 3 of the potential's forms on the faces.", "lab_check": "Too few measurements could be compared to pass or fail our changes to cohesion in conducting compounds. r²SCAN had the right sign for 0 of 2 guests that mechanical tests find to strengthen NiAl's boundaries, or for 2 of 2 with the guest left where the cut finds it. No other compound was checked.", "with_the_guest_in_its_lowest_form_on_or_just_under_either_face": {"form": "in place of Si, in the outermost plane of a face that ends in Si", "r²SCAN": {"site_without_the_guest": {"neighbours": "4 Ni at a mean 2.29 Å and 1 Si at a mean 2.49 Å"}, "guest_to_neighbours_A": {"Ni": [2.25, 2.28, 2.32, 2.33], "Si": [2.47]}, "largest_move_of_the_host_A": 0.06, "guest_Bader_charge_e": -0.36, "change_in_work_function_eV": 0.14, "segregation_energy_eV": -0.82}, "change_in_work_of_separation_eV_per_guest": {"r²SCAN": -0.71, "PBEsol": -0.65, "RPBE": -0.7}, "at_this_coverage": {"r²SCAN": {"J_m2": -0.17, "percent_of_the_clean_work": -5.4}}, "agreement": "The methods agree on the sign. In r²SCAN, PBEsol and RPBE it lowers the work of separation of the boundary. They span 0.06 eV, or 8% of the largest."}, "with_the_guest_left_where_that_cut_finds_it": "the same form"}, "structure": {"about": "The lowest form at the boundary, relaxed in r²SCAN, in Å, from the guest outwards. The boundary is normal to z.", "cell": [[5.111, 6.496, 0.0], [-5.111, 6.496, 0.0], [0.0, 0.0, 28.746]], "atoms": "P 0.00 0.00 0.00; Ni -1.61 1.30 -0.68; Ni 0.94 -0.41 1.94; Ni 1.01 -1.90 -0.68; Ni -1.53 -1.37 -1.04; Ni 0.93 1.85 -1.06; Ni -1.60 0.19 2.02; Si 1.86 1.55 1.05; Si 1.91 -0.06 -1.86; Si -2.46 -1.75 1.08; Si -0.69 1.55 -2.81; Si 0.06 -1.72 -2.80; Si -0.61 3.25 0.05; Si -0.59 -3.27 0.06; Si 0.08 1.53 2.96; Si 2.65 -1.74 1.06; Si -0.69 -1.73 2.97; Si -3.21 -0.07 -1.84; Si -3.26 1.52 1.06; Ni 3.46 1.32 -0.69; Ni 0.97 -3.05 2.01; Ni -1.59 2.80 2.01; Ni -1.62 -0.41 -3.58; Ni 3.56 -1.38 -1.06; Ni 0.93 0.17 -3.92; Ni 3.52 0.19 1.99; Ni 0.96 3.44 2.00; Si 1.93 -0.04 3.93; Si -2.52 3.19 -1.84; Si 2.60 3.19 -1.83; Ni -1.58 -3.70 2.02; Ni -4.15 -0.46 2.00; Ni 1.01 2.84 -3.58; Ni 1.03 4.57 -0.68; Ni 0.94 -4.63 -1.06; Ni 3.49 -0.41 -3.59; Si -3.15 -0.02 3.96; Si 5.10 0.00 0.04; Ni -1.53 1.31 4.70; Ni 0.90 -1.96 4.72; Ni -1.55 -3.08 -3.92; Ni 1.01 -3.67 -3.59; Si 1.88 -1.77 -4.70; Ni -1.55 3.43 -3.93; Ni 1.00 1.85 5.07; Ni -1.63 -1.39 5.08; Si -2.50 1.47 -4.71; Si 0.06 4.79 -2.78; Si 2.61 1.47 -4.70; Si -0.72 4.77 2.96; Si -0.67 -0.16 -5.67; Si 2.53 3.23 3.97; Si -0.68 -4.96 -2.79; Si 2.53 -3.27 3.97; Ni -4.18 0.17 -3.92; Si 0.09 -4.99 2.96; Si 0.04 -0.08 5.85; Si -3.22 -1.77 -4.70; Ni 3.57 1.30 4.68; Ni 3.47 -1.39 5.07; Si 0.05 3.09 -5.67; Ni 0.90 4.56 4.69; Si 0.05 -3.41 -5.67; Ni 1.01 1.14 -6.44; Si -0.66 3.18 5.85; Si -0.67 -3.33 5.85; Ni 1.00 -4.65 5.08; Ni -1.63 -2.11 -6.45; Ni 0.93 -1.53 -6.78; Ni -1.55 1.72 -6.78; Si 4.44 -0.16 -5.67; Si 1.88 -1.72 6.81; Si -2.50 1.53 6.80; Si 2.61 1.52 6.79; Si -3.24 -1.72 6.79; Ni -4.10 1.14 -6.45; Ni -1.55 -0.42 7.59; Ni 3.56 1.72 -6.78; Ni -1.63 4.39 -6.44; Si -2.50 -0.23 -7.58; Ni 1.00 0.17 7.93; Si 2.61 -0.23 -7.58; Ni 0.93 2.83 7.59; Si 1.88 3.02 -7.58; Ni 3.56 -0.42 7.59; Ni 0.93 4.97 -6.78; Ni 0.93 -3.67 7.60; Si 1.88 -3.47 -7.58; Si 0.04 1.37 -8.53; Ni -1.63 -3.09 7.93; Si 0.03 6.42 5.85; Si -0.66 -1.87 -8.53; Ni -1.63 3.41 7.94; Si -0.67 1.46 8.71; Si 0.05 -1.78 8.71; Ni -4.11 0.16 7.93; Ni 1.01 -0.55 -9.30; Si -0.66 4.62 -8.53; Ni -1.53 -0.01 -9.68; Ni -1.63 2.69 -9.30; Si 0.05 4.71 8.71; Si 0.04 -5.12 -8.53; Si -2.51 -0.17 9.67; Si 2.60 -0.17 9.68; Si -0.68 -5.03 8.71; Ni -1.63 -3.80 -9.30; Ni -4.10 -0.55 -9.30; Ni 0.91 3.24 -9.68; Ni 0.91 -3.25 -9.68; Ni 3.58 -0.01 -9.68; Si 1.88 3.08 9.67; Si 1.88 -3.41 9.68; Ni 0.93 1.13 10.45; Si 1.95 1.32 -10.41; Ni -1.55 -2.11 10.45; Si 2.54 -1.93 -10.41; Si -2.58 -1.93 -10.41; Ni 1.00 -1.53 10.79; Si -3.16 1.32 -10.41; Ni -1.63 1.72 10.79; Ni -4.18 1.13 10.45; Si 0.09 -0.21 -11.42; Ni -1.55 4.38 10.45; Ni 3.48 1.72 10.79; Si -0.68 -0.23 11.59; Si -0.71 3.04 -11.42; Ni 1.00 4.97 10.79; Si -0.71 -3.46 -11.42; Si 0.06 3.02 11.59; Si 0.06 -3.48 11.59; Si 4.43 -0.23 11.59; Ni -1.59 1.12 -12.37; Ni 0.97 1.76 -12.37; Ni -1.59 -1.49 -12.37; Ni 0.97 -2.13 -12.37; Si 1.90 1.37 12.53; Ni 3.52 1.12 -12.37; Si -2.52 -1.88 12.53; Si 2.59 -1.87 12.53; Ni 3.52 -1.49 -12.37; Si -3.21 1.37 12.53; Si 0.09 6.29 -11.42; Ni 0.97 4.36 -12.37; Ni 0.97 -4.73 -12.37; Ni 0.93 -0.56 13.31; Si 1.84 -0.21 -13.32; Ni -1.55 2.69 13.31; Si -3.27 -0.21 -13.32; Ni -1.65 -0.01 13.69; Si -2.47 3.04 -13.32; Si 2.65 3.04 -13.32; Ni -1.55 -3.80 13.31; Ni -4.18 -0.56 13.31; Ni 1.03 3.24 13.69; Ni 1.03 -3.26 13.69; Ni 3.46 -0.01 13.69; Si -0.02 1.32 -14.33; Si -0.60 -1.93 -14.33; Si -0.60 4.57 -14.33; Si -0.02 -5.17 -14.33"}, "run_times": ["relaxations with the learned potential PET-MAD, which propose the guest's sites, 3 runs (96 to 160 atoms): 58 to 202 s each on 16 vCPUs (AMD EPYC).", "r²SCAN relaxation, 7 runs (96 to 160 atoms): 98 to 450 s each on 8 vCPUs (AMD EPYC).", "r²SCAN single point, with a search for lower electronic states, in the DFT code, 2 runs (96 atoms): 336 to 446 s each on 8 vCPUs (AMD EPYC).", "PBEsol stresses of the perfect crystal, for its lattice, in the DFT code (8 atoms): 54 s on 16 vCPUs (AMD EPYC).", "PBEsol single point, with a search for lower electronic states, in the DFT code, 2 runs (96 atoms): 165 to 183 s each on 8 vCPUs (AMD EPYC).", "RPBE stresses of the perfect crystal, for its lattice, in the DFT code (8 atoms): 49 s on 16 vCPUs (AMD EPYC).", "RPBE single point, with a search for lower electronic states, in the DFT code, 2 runs (96 atoms): 156 to 180 s each on 8 vCPUs (AMD EPYC).", "r²SCAN single point, with a search for lower electronic states, in the DFT code, 3 runs (160 atoms): 39 to 70 s each on one H200.", "r²SCAN single point, with a search for lower electronic states, in the DFT code, 2 runs (160 atoms): 895 to 932 s each on 16 vCPUs (AMD EPYC).", "PBEsol single point, with a search for lower electronic states, in the DFT code, 4 runs (160 atoms): 19 to 27 s each on one H200.", "RPBE single point, with a search for lower electronic states, in the DFT code, 4 runs (160 atoms): 21 to 34 s each on one H200.", "r²SCAN relaxation, 5 runs (160 atoms): 10 to 16 s each on one H200."]}